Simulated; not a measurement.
{"formula": "Ba6MgAg2", "space_group": "Immm", "property": "electric field gradients and quadrupole couplings", "method": {"name": "r²SCAN", "program": "dft", "known_error": "In our tests on 74 crystals, none a known magnet or with a U, 83 quadrupole couplings lay typically 10% from the measured ones, but small ones can be far off, and in four salts with nearly degenerate d orbitals Fe's Mössbauer splittings were mostly 1.6 to 3 times too large."}, "notes": ["The gradients are for atoms at rest. Vzz is the tensor's principal value of largest size. A coupling is the size of eQVzz/h, for the isotope's tabulated quadrupole moment Q (Stone, IAEA, INDC(NDS)-0833, 2021). A site's number counts its element's sites in the structure's order.", "The gradients are those of the magnetic state, whose order, uneven filling of the orbitals or slight distortion can give a site a gradient or an asymmetry that the structure's symmetry forbids. Where it makes a site's atoms differ, the largest is given. An NQR line leaves out the hyperfine field of that order, which would split it.", "The remaining notes are on the crystal's structure and ground state.", "r²SCAN can give a metal moments that are too large, or that the real one lacks, and can choose the wrong order."], "caution": "Some of these results are doubtful; see the notes after them.", "values": {"sites": {"Ba1": {"Vzz_1e21_V_per_m2": 3.44, "asymmetry": 0.94, "isotope": "137Ba", "quadrupole_coupling_size_MHz": 19.6, "highest_NQR_line_MHz": 11.2}, "Ba2": {"Vzz_1e21_V_per_m2": -1.91, "asymmetry": 0.73, "isotope": "137Ba", "quadrupole_coupling_size_MHz": 10.9, "highest_NQR_line_MHz": 5.9}, "Ba3": {"Vzz_1e21_V_per_m2": -5.24, "asymmetry": 0.35, "isotope": "137Ba", "quadrupole_coupling_size_MHz": 29.9, "highest_NQR_line_MHz": 15.3}, "Mg1": {"Vzz_1e21_V_per_m2": 0.77, "asymmetry": 0.93, "Vzz_axis": "along b (towards a neighbouring Ag)", "isotope": "25Mg", "quadrupole_coupling_size_MHz": 3.7, "highest_NQR_line_MHz": 0.99}, "Mg2": {"Vzz_1e21_V_per_m2": -0.38, "asymmetry": 0.17, "Vzz_axis": "along a", "isotope": "25Mg", "quadrupole_coupling_size_MHz": 1.82, "highest_NQR_line_MHz": 0.542}, "Ag1": {"Vzz_1e21_V_per_m2": 3.88, "asymmetry": 0.41}, "Ag2": {"Vzz_1e21_V_per_m2": 5.48, "asymmetry": 0.32}}}, "structure": {"cell": {"a": 11.262, "b": 11.892, "c": 12.39}, "sites": [["Ba", "8l", 0, 0.1853, 0.2431], ["Ba", "8m", 0.3147, 0, 0.3353], ["Ba", "8n", 0.2846, 0.1751, 0], ["Mg", "2a", 0, 0, 0], ["Mg", "2c", 0.5, 0.5, 0], ["Ag", "4g", 0, 0.3225, 0], ["Ag", "4j", 0.5, 0, 0.1167]], "relaxed_in": "r²SCAN", "starting_structure": "a calculated one from the Alexandria database"}, "ground_state": {"method": "r²SCAN", "program": "dft", "energy_above_hull_meV_per_atom": 3, "magnetic_order": "ferromagnetic"}, "notes_on_the_results": {"notes": ["At Ba1, Ba2, Ba3, Ag1 and Ag2, a coarser mesh of k-points may change the gradient by up to a quarter, or by 0.04 × 10²¹ V/m² where it is small.", "Where the asymmetry is near 1, Vzz's sign and axis say little."]}, "run_times": {"this_property": ["r²SCAN single point with electric field gradients, with its SCF unconverged (18 atoms, 256 k-points, spin-polarised): 8.6 min on 16 vCPUs (AMD EPYC).", "r²SCAN single point with electric field gradients (18 atoms, 256 k-points, spin-polarised): 8.7 min on 32 vCPUs (AMD EPYC).", "r²SCAN single point with electric field gradients (18 atoms, 108 k-points, spin-polarised): 15 min on 16 vCPUs (AMD EPYC).", "Together these used 11 vCPU-hours."]}}